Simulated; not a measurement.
{"formula": "La3Ga5GeO14", "space_group": "P321", "property": "shifts of the vibrations at Γ with pressure", "method": {"name": "harmonic modes at Γ, from force constants by perturbation theory in r²SCAN, in cells with 2% less and more volume, with the shape and atoms relaxed", "program": "The DFT code, with our own scripts for the modes and their slopes", "known_error": "In our tests on 14 insulators without moments, half of 62 measured slopes, all under 10 cm⁻¹ per GPa, were met within 0.4, and nine in ten within 1.1."}, "notes": ["A Grüneisen parameter is −d ln ν/d ln V, and a slope is that times the frequency over the bulk modulus, both at zero pressure and 0 K.", "A line whose frequency is imaginary or zero is given no shift.", "In our tests, two codes' Grüneisen parameters differed by up to 0.15 for lines above 170 cm⁻¹, and mostly by up to 0.4 for those from 90 to 150, and none under 90 was compared. For a line near 90 cm⁻¹ that pressure softens fast, they were −5.9 and −4.4.", "Polar modes are taken at their transverse frequencies.", "A negative frequency is an imaginary one.", "The remaining notes are on the crystal's structure and ground state.", "The gap in r²SCAN is typically 20 to 30% too narrow, by our tests."], "caution": "Some of these results are doubtful; see the notes after them.", "values": {"highest_mode_slope_cm-1_per_GPa": 4.7, "highest_mode_gruneisen_parameter": 0.88, "least_gruneisen_parameter_of_modes_from_50_cm-1": -1.0, "modes": [{"frequency_cm-1": -27, "symmetry": "A2", "allowed_in": "infrared", "gruneisen_parameter": null, "slope_cm-1_per_GPa": null, "kinetic_energy_and_motion": "O 68%, La 25%"}, {"frequency_cm-1": 95, "symmetry": "E", "allowed_in": "Raman and infrared", "gruneisen_parameter": 1.9, "slope_cm-1_per_GPa": 1.2, "kinetic_energy_and_motion": "La 52%, Ga 35%"}, {"frequency_cm-1": 105, "symmetry": "E", "allowed_in": "Raman and infrared", "gruneisen_parameter": 2.1, "slope_cm-1_per_GPa": 1.5, "kinetic_energy_and_motion": "La 83%"}, {"frequency_cm-1": 108, "symmetry": "E", "allowed_in": "Raman and infrared", "gruneisen_parameter": 0.5, "slope_cm-1_per_GPa": 0.4, "kinetic_energy_and_motion": "La 41%, Ga 36%, O 17%"}, {"frequency_cm-1": 109, "symmetry": "A2", "allowed_in": "infrared", "gruneisen_parameter": -1.0, "slope_cm-1_per_GPa": -0.7, "kinetic_energy_and_motion": "O 43%, Ga 33%, Ge 19%"}, {"frequency_cm-1": 120, "symmetry": "A1", "allowed_in": "Raman", "gruneisen_parameter": 1.4, "slope_cm-1_per_GPa": 1.1, "kinetic_energy_and_motion": "La 88%"}, {"frequency_cm-1": 122, "symmetry": "E", "allowed_in": "Raman and infrared", "gruneisen_parameter": 1.2, "slope_cm-1_per_GPa": 1.0, "kinetic_energy_and_motion": "Ga 48%, La 27%, O 24%"}, {"frequency_cm-1": 147, "symmetry": "A2", "allowed_in": "infrared", "gruneisen_parameter": 1.6, "slope_cm-1_per_GPa": 1.7, "kinetic_energy_and_motion": "La 74%, Ga 20%"}, {"frequency_cm-1": 162, "symmetry": "E", "allowed_in": "Raman and infrared", "gruneisen_parameter": -0.7, "slope_cm-1_per_GPa": -0.8, "kinetic_energy_and_motion": "O 58%, Ge 16%"}, {"frequency_cm-1": 177, "symmetry": "A1", "allowed_in": "Raman", "gruneisen_parameter": 0.77, "slope_cm-1_per_GPa": 0.9, "kinetic_energy_and_motion": "Ga 71%, O 29%"}, {"frequency_cm-1": 177, "symmetry": "E", "allowed_in": "Raman and infrared", "gruneisen_parameter": 0.86, "slope_cm-1_per_GPa": 1.1, "kinetic_energy_and_motion": "Ga 46%, O 35%, La 19%"}, {"frequency_cm-1": 180, "symmetry": "A2", "allowed_in": "infrared", "gruneisen_parameter": -0.47, "slope_cm-1_per_GPa": -0.6, "kinetic_energy_and_motion": "Ga 51%, O 38%"}, {"frequency_cm-1": 201, "symmetry": "E", "allowed_in": "Raman and infrared", "gruneisen_parameter": 2.17, "slope_cm-1_per_GPa": 3.0, "kinetic_energy_and_motion": "O 48%, Ga 31%"}, {"frequency_cm-1": 201, "symmetry": "A2", "allowed_in": "infrared", "gruneisen_parameter": 1.28, "slope_cm-1_per_GPa": 1.8, "kinetic_energy_and_motion": "Ga 44%, O 28%, La 27%"}, {"frequency_cm-1": 211, "symmetry": "A1", "allowed_in": "Raman", "gruneisen_parameter": 2.09, "slope_cm-1_per_GPa": 3.0, "kinetic_energy_and_motion": "Ga 58%, O 33%"}, {"frequency_cm-1": 234, "symmetry": "E", "allowed_in": "Raman and infrared", "gruneisen_parameter": 1.42, "slope_cm-1_per_GPa": 2.3, "kinetic_energy_and_motion": "O 79%, Ga 20%"}, {"frequency_cm-1": 237, "symmetry": "A1", "allowed_in": "Raman", "gruneisen_parameter": 0.26, "slope_cm-1_per_GPa": 0.4, "kinetic_energy_and_motion": "O 94%"}, {"frequency_cm-1": 242, "symmetry": "E", "allowed_in": "Raman and infrared", "gruneisen_parameter": 1.09, "slope_cm-1_per_GPa": 1.8, "kinetic_energy_and_motion": "Ga 62%, O 35%"}, {"frequency_cm-1": 270, "symmetry": "A2", "allowed_in": "infrared", "gruneisen_parameter": 1.38, "slope_cm-1_per_GPa": 2.5, "kinetic_energy_and_motion": "O 47%, Ga 32%, La 21%"}, {"frequency_cm-1": 275, "symmetry": "E", "allowed_in": "Raman and infrared", "gruneisen_parameter": 1.2, "slope_cm-1_per_GPa": 2.3, "kinetic_energy_and_motion": "O 58%, Ga 36%"}, {"frequency_cm-1": 291, "symmetry": "E", "allowed_in": "Raman and infrared", "gruneisen_parameter": 0.83, "slope_cm-1_per_GPa": 1.6, "kinetic_energy_and_motion": "O 53%, Ga 37%"}, {"frequency_cm-1": 305, "symmetry": "E", "allowed_in": "Raman and infrared", "gruneisen_parameter": 1.05, "slope_cm-1_per_GPa": 2.2, "kinetic_energy_and_motion": "O 90%"}, {"frequency_cm-1": 326, "symmetry": "E", "allowed_in": "Raman and infrared", "gruneisen_parameter": 0.57, "slope_cm-1_per_GPa": 1.3, "kinetic_energy_and_motion": "O 61%, Ge 33%"}, {"frequency_cm-1": 340, "symmetry": "A1", "allowed_in": "Raman", "gruneisen_parameter": 0.39, "slope_cm-1_per_GPa": 0.9, "kinetic_energy_and_motion": "O 79%, Ga 20%"}, {"frequency_cm-1": 348, "symmetry": "A2", "allowed_in": "infrared", "gruneisen_parameter": 1.19, "slope_cm-1_per_GPa": 2.8, "kinetic_energy_and_motion": "Ge 61%, Ga 21%, O 16%"}, {"frequency_cm-1": 353, "symmetry": "E", "allowed_in": "Raman and infrared", "gruneisen_parameter": 0.83, "slope_cm-1_per_GPa": 2.0, "kinetic_energy_and_motion": "O 93%"}, {"frequency_cm-1": 420, "symmetry": "E", "allowed_in": "Raman and infrared", "gruneisen_parameter": 1.08, "slope_cm-1_per_GPa": 3.1, "kinetic_energy_and_motion": "O 92%; stretches Ge–O"}, {"frequency_cm-1": 459, "symmetry": "E", "allowed_in": "Raman and infrared", "gruneisen_parameter": 1.15, "slope_cm-1_per_GPa": 3.6, "kinetic_energy_and_motion": "O 78%, Ga 18%"}, {"frequency_cm-1": 482, "symmetry": "E", "allowed_in": "Raman and infrared", "gruneisen_parameter": 1.2, "slope_cm-1_per_GPa": 4.0, "kinetic_energy_and_motion": "O 86%; stretches Ga–O"}, {"frequency_cm-1": 486, "symmetry": "A2", "allowed_in": "infrared", "gruneisen_parameter": 1.02, "slope_cm-1_per_GPa": 3.4, "kinetic_energy_and_motion": "O 71%, Ga 28%; stretches Ga–O"}, {"frequency_cm-1": 499, "symmetry": "A1", "allowed_in": "Raman", "gruneisen_parameter": 1.12, "slope_cm-1_per_GPa": 3.8, "kinetic_energy_and_motion": "O 80%, Ga 20%; stretches Ga–O"}, {"frequency_cm-1": 539, "symmetry": "A2", "allowed_in": "infrared", "gruneisen_parameter": 1.19, "slope_cm-1_per_GPa": 4.4, "kinetic_energy_and_motion": "O 97%; stretches Ge–O"}, {"frequency_cm-1": 539, "symmetry": "E", "allowed_in": "Raman and infrared", "gruneisen_parameter": 1.11, "slope_cm-1_per_GPa": 4.1, "kinetic_energy_and_motion": "O 86%; stretches Ge–O"}, {"frequency_cm-1": 604, "symmetry": "A1", "allowed_in": "Raman", "gruneisen_parameter": 1.1, "slope_cm-1_per_GPa": 4.5, "kinetic_energy_and_motion": "O 99%"}, {"frequency_cm-1": 606, "symmetry": "E", "allowed_in": "Raman and infrared", "gruneisen_parameter": 1.36, "slope_cm-1_per_GPa": 5.6, "kinetic_energy_and_motion": "O 91%; stretches Ga–O"}, {"frequency_cm-1": 612, "symmetry": "A2", "allowed_in": "infrared", "gruneisen_parameter": 1.63, "slope_cm-1_per_GPa": 6.8, "kinetic_energy_and_motion": "O 84%, Ga 15%; stretches Ga–O"}, {"frequency_cm-1": 660, "symmetry": "E", "allowed_in": "Raman and infrared", "gruneisen_parameter": 1.08, "slope_cm-1_per_GPa": 4.9, "kinetic_energy_and_motion": "O 91%; stretches Ga–O"}, {"frequency_cm-1": 669, "symmetry": "A2", "allowed_in": "infrared", "gruneisen_parameter": 0.85, "slope_cm-1_per_GPa": 3.9, "kinetic_energy_and_motion": "O 89%; stretches Ga–O"}, {"frequency_cm-1": 674, "symmetry": "A1", "allowed_in": "Raman", "gruneisen_parameter": 0.85, "slope_cm-1_per_GPa": 3.9, "kinetic_energy_and_motion": "O 91%; stretches Ga–O"}, {"frequency_cm-1": 713, "symmetry": "A1", "allowed_in": "Raman", "gruneisen_parameter": 1.14, "slope_cm-1_per_GPa": 5.6, "kinetic_energy_and_motion": "O 97%; stretches Ga–O"}, {"frequency_cm-1": 720, "symmetry": "E", "allowed_in": "Raman and infrared", "gruneisen_parameter": 1.18, "slope_cm-1_per_GPa": 5.8, "kinetic_energy_and_motion": "O 90%; stretches Ga–O"}, {"frequency_cm-1": 737, "symmetry": "E", "allowed_in": "Raman and infrared", "gruneisen_parameter": 1.04, "slope_cm-1_per_GPa": 5.2, "kinetic_energy_and_motion": "O 94%; stretches Ga–O"}, {"frequency_cm-1": 754, "symmetry": "A2", "allowed_in": "infrared", "gruneisen_parameter": 0.89, "slope_cm-1_per_GPa": 4.6, "kinetic_energy_and_motion": "O 94%; stretches Ga–O"}, {"frequency_cm-1": 772, "symmetry": "A1", "allowed_in": "Raman", "gruneisen_parameter": 0.88, "slope_cm-1_per_GPa": 4.7, "kinetic_energy_and_motion": "O 95%; stretches Ga–O"}], "bulk_modulus_GPa": 146, "percent_change_of_axes_for_1_percent_of_volume": {"a": 0.38, "c": 0.25}}, "structure": {"cell": {"a": 8.234, "c": 5.067}, "sites": [["La", "3e", 0.4231, 0, 0], ["Ga", "2d", "1/3", "2/3", 0.4692], ["Ga", "3f", 0.7635, 0, 0.5], ["Ge", "1a", 0, 0, 0], ["O", "2d", "1/3", "2/3", 0.8245], ["O", "6g", 0.0785, 0.2122, 0.7731], ["O", "6g", 0.1491, 0.6946, 0.3064]], "relaxed_in": "r²SCAN", "starting_structure": "a guess, made by putting other elements into another crystal's structure, and relaxing or resizing it with learned potentials"}, "ground_state": {"method": "r²SCAN", "program": "dft", "energy_above_hull_meV_per_atom": 0, "magnetic_order": "none"}, "notes_on_the_results": {"notes": ["The lowest frequency is too near zero to tell whether the crystal would distort, since for such a vibration a real one under 60 cm⁻¹ can't be told from an imaginary one.", "Its harmonic spectrum, by frozen waves, has a mode of 27i cm⁻¹ at Γ, so the crystal may distort at 0 K, and all of this is for the undistorted structure."]}, "run_times": {"this_property": ["r²SCAN relaxation in a fixed cell, 5 runs (23 atoms, 180 k-points): from 22 s (2 steps) to 41 s (4 steps) on 16 vCPUs (AMD EPYC), summing to 2.5 min.", "r²SCAN DFPT Γ-point phonons with their ground state, 3 runs (23 atoms, 36 k-points): 36 to 85 s each on 16 vCPUs, summing to 3.1 min.", "Together these used 89 vCPU-minutes."]}}